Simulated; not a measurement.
{"formula": "LiHfCoSn", "space_group": "F-43m", "property": "spin–orbit splittings at the band edges", "method": {"name": "r²SCAN with spin–orbit coupling", "program": "dft", "known_error": "In our tests on 11 semiconductors with no atom heavier than tellurium, r²SCAN's split-off energies were typically 5% under the measured ones (in Carrier and Wei, arXiv:cond-mat/0403409), while its gaps are usually too narrow, and its spin splittings have had only one test against measurement (Sakano et al., arXiv:1205.3005)."}, "notes": ["The bands, and so the gap, were made self-consistent with spin–orbit coupling, with no atom moved.", "Coordinates of k are in the reciprocal axes of the conventional cell.", "The remaining notes are on the crystal's structure and ground state.", "r²SCAN puts the magnetic metals Cr, Fe and Co too low in energy beside many of their compounds, so one that has been made can seem unstable, most of all where that element is among its competing phases.", "In an intermetallic compound, boride, carbide or silicide of a transition metal, the gap in r²SCAN can be too wide as well as too narrow."], "values": {"r²SCAN_gap_without_the_coupling_eV": 1.21, "r²SCAN_gap_with_the_coupling_eV": 1.2, "valence_top_at": "near k = (0.47, 0.47, 0.47)", "conduction_bottom_at": "X", "valence_spin_splitting_meV": 13, "valence_spin_splitting_coefficient_α_eV_Å": 0.13, "conduction_spin_splitting_meV": 0, "conduction_spin_splitting_coefficient_α_eV_Å": 0.06}, "structure": {"cell": {"a": 6.223}, "sites": [["Li", "4a", 0, 0, 0], ["Hf", "4c", 0.25, 0.25, 0.25], ["Co", "4b", 0.5, 0.5, 0.5], ["Sn", "4d", 0.75, 0.75, 0.75]], "relaxed_in": "r²SCAN", "starting_structure": "a calculated one from the Open Quantum Materials Database"}, "ground_state": {"method": "r²SCAN", "program": "dft", "energy_above_hull_meV_per_atom": 16, "magnetic_order": "none"}, "notes_on_the_results": {"notes": ["Without the coupling, neither edge is a threefold level that lies clear of the other bands, so no split-off energy is given.", "Spins at the valence edge: the band's two branches lie 13 meV apart. The edge lies 0.049 Å⁻¹ from L, where time reversal makes them meet, and 2.0 meV higher than the band there. Near L they part by 2αk, with a linear coefficient α of 0.13 eV Å along [1 1 1] and next to nothing across it. The two branches carry next to no spin.", "Spins at the conduction edge: the band's two branches lie within 1 meV of each other. Near X they part by 2αk, with a linear coefficient α of 0.06 eV Å across [1 0 0] and next to nothing along it. The spins turn the opposite way to k as k goes round the point, in Dresselhaus's pattern. Their component along any one axis makes up at most 50% of their squared length, with each direction of k weighted by its splitting squared. The points that are equivalent to it, or nearly, have other axes, and over them all the share is 33%. Rashba's pattern makes up 0% of the spins' squared length, with the same weights."]}, "run_times": {"this_property": ["r²SCAN+SOC single point with band energies (4 atoms, 5×5×5 k-mesh, with a search for the band edges over many further k-points): 9 s on 4 vCPUs (AMD EPYC)."]}}